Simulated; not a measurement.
{"material": "amorphous SiO₂/largely crystalline HfO₂ with an oxide layer of 75% Ta and 25% Sc", "family": "dipole layers between amorphous silica and largely crystalline hafnia", "design": {"dopant": "Sc", "codopant": "Ta", "share": 75}, "added_cations_1e14_per_cm2": {"Sc": 1.81, "Ta": 5.44}, "method": "Learned potentials made this structure. NEP89 quenched the two films, and PET-MAD relaxed them, and then, with every mass set to 25 u, melted the middle of the stack at 5000 K, held it at 3200 K for 4.5 ps, cooled it to 1400 K in 9 ps and then to 100 K, and relaxed it. r²SCAN at 500 eV (PAW, Γ point, dipole correction) then relaxed it for up to 12 steps, towards 0.12 eV/Å. Atoms tagged 0 stayed where the potentials put them, and those tagged 2 moved as one body. The undoped stacks' and crystalline oxides' values were calculated beforehand in the DFT code, with the same PAW files. A threshold shift is the vacuum step of a blank, which is the same stack with a layer of HfO₂, less this stack's.", "check_against_measurements": "This method missed its check: for six elements, differences between mean shifts were 0.32 V off, where 0.25 was allowed and predicting no change gives 0.44. That supports a large change's direction, and not its size. The other quantities are unchecked. Measured with Sc alone, in other stacks: −0.05 V for a whole film of its oxide, with fixed charge taken out (Adachi et al., ECS Transactions 11(4), 157, 2007).", "limits": "There is no silicon channel, gate metal or fixed charge, and the layer was put at the interface by hand. The potentials have no explicit long-range electrostatics. PET-MAD's energies favour large dipoles more than r²SCAN's do, so it probably exaggerates differences between layers. The slab's free faces can set its gap. The melt's height is fixed by an assumed volume for each oxide, which the added thickness mostly repeats.", "note": "This is one small glass. Its step scatters from glass to glass by 0.6 to 1.2 V, depending on the layer, so only the mean of many is a prediction. A state's shares are as the DFT code divides it among the atoms, and another division would give other shares.", "zero_of_the_shifts": "The blank only adds HfO₂ to HfO₂, which should shift nothing, yet its vacuum step lies 0.26 ± 0.05 V from that of the stack with no layer, for an unknown cause. So the zero of these shifts is unsure by about that much, and those from the blank were mostly more negative than the measured ones. This layer's mean shift is negative from the blank and positive from the stack with no layer, so the calculation doesn't show which way it moves a threshold.", "threshold_shift_of_all_cells_V": {"mean": -0.075, "standard_error": 0.071, "cells": 124, "mean_from_the_stack_with_no_layer": 0.193}, "r2SCAN": {"vacuum_step_hafnia_less_silica_eV": -1.882, "slab_gap_eV": 2.608, "highest_filled_state_shares": {"Si": 0.05, "O": 0.94, "Hf": 0.0, "Ta": 0.0, "Sc": 0.0}, "lowest_empty_state_shares": {"Si": 0.0, "O": 0.36, "Hf": 0.11, "Ta": 0.51, "Sc": 0.02}, "threshold_shift_V": -0.52, "largest_force_left_eV_per_angstrom": 0.107, "dopants": {"Sc": {"effective_coordination_number": 4.39, "oxygen_bond_angstrom": 2.07, "share_of_its_oxygens_on_Si": 0.5, "share_of_its_oxygens_on_Hf": 0.5}, "Ta": {"effective_coordination_number": 4.95, "oxygen_bond_angstrom": 1.928, "share_of_its_oxygens_on_Si": 0.24, "share_of_its_oxygens_on_Hf": 0.66}}, "Si_O_Si_bridges": 41, "oxygens_on_one_Si": 13, "O_O_bonds": 0}, "structure_from_the_learned_potentials": {"cell_angstrom": [10.5, 10.5, 29.0], "elements": "Si O O O O O Si Si Si O O Si O O O O Si O Si O O Si Si O O O Si O O Si O O Si Si O Si O Si O O Si Si Si O O O O O Si O O O O O O O O O Si O O O Si O Si O Si O O O Si O Hf Hf Hf O O O O O O O O O O O O Hf Hf Hf O O Hf Hf Hf O Hf Hf O Hf Hf O O O O O Hf O O O Hf Hf O Hf O O O Hf O Hf O O O O O O O O Hf O O O O O O Hf Hf Hf O Hf O O O O Ta Sc O O Ta O O Ta O Sc Ta Ta O O O O O O Ta O O O O O O O", "tags": "11100010111010010101100000010100011110001100100101010010101101101001010122221122211221111112112221212121112211112111221221111222221221212221112211111111111111111111111111", "positions_angstrom": [[9.108, 6.536, 10.955], [9.042, 5.334, 9.688], [3.83, 4.24, 10.406], [1.648, 9.165, 5.386], [3.771, 7.743, 5.008], [7.476, 1.032, 5.649], [3.654, 1.221, 11.383], [8.667, 5.42, 8.062], [4.178, 6.839, 13.201], [1.52, 8.835, 11.073], [7.547, 4.162, 12.418], [5.131, 8.196, 5.795], [9.994, 10.086, 12.321], [7.151, 5.95, 7.942], [3.136, 3.356, 6.951], [0.762, 4.184, 14.673], [9.757, 3.975, 6.04], [6.953, 1.005, 16.084], [4.71, 3.02, 6.923], [5.027, 2.007, 10.968], [1.648, 4.196, 9.202], [0.182, 9.459, 6.002], [2.316, 7.725, 5.704], [6.136, 0.165, 7.671], [9.752, 8.157, 5.665], [8.655, 4.036, 7.228], [6.038, 0.501, 6.112], [3.807, 8.048, 12.19], [9.465, 2.635, 5.235], [2.313, 3.71, 10.617], [4.958, 1.707, 5.985], [1.26, 6.576, 5.285], [10.224, 6.617, 5.85], [3.126, 8.718, 10.895], [5.324, 5.852, 12.578], [5.106, 3.33, 10.002], [9.181, 9.29, 15.334], [5.891, 5.716, 6.953], [1.317, 1.88, 8.253], [0.708, 3.971, 6.757], [6.999, 0.422, 9.058], [6.618, 5.299, 11.782], [0.189, 0.71, 8.412], [9.818, 6.382, 7.421], [8.672, 1.25, 13.995], [0.458, 9.828, 7.578], [9.933, 0.17, 5.286], [7.363, 1.908, 9.526], [9.016, 1.282, 6.002], [1.58, 4.308, 11.874], [6.062, 6.858, 5.779], [10.455, 0.123, 9.879], [9.345, 1.273, 7.623], [4.539, 5.926, 7.845], [3.533, 7.752, 9.647], [2.402, 7.455, 7.314], [9.65, 8.012, 10.549], [9.585, 5.311, 5.112], [10.48, 9.374, 10.943], [6.296, 4.398, 10.35], [4.741, 8.423, 7.366], [3.694, 10.235, 10.735], [9.858, 1.13, 12.88], [5.104, 2.772, 8.468], [8.196, 1.798, 15.435], [5.697, 9.625, 5.289], [1.774, 3.389, 7.822], [2.424, 2.084, 10.748], [5.662, 4.224, 6.354], [7.53, 6.587, 11.361], [3.788, 7.325, 8.121], [7.385, 9.679, 9.85], [4.393, 4.504, 23.552], [7.893, 9.757, 23.57], [6.143, 1.84, 22.455], [7.893, 0.725, 22.178], [2.779, 7.341, 20.387], [9.512, 1.847, 16.466], [6.145, 8.462, 23.939], [4.394, 3.251, 21.967], [7.897, 8.506, 21.985], [0.452, 6.954, 14.384], [8.194, 9.742, 17.98], [6.141, 5.652, 23.985], [6.14, 0.406, 23.991], [4.555, 1.788, 18.324], [6.171, 9.8, 19.619], [2.635, 0.837, 18.41], [4.411, 8.73, 19.794], [5.992, 5.908, 18.644], [6.121, 7.357, 20.29], [4.393, 0.724, 22.17], [9.922, 6.11, 18.447], [0.838, 3.467, 19.886], [4.392, 9.759, 23.567], [0.893, 0.725, 22.171], [0.893, 4.506, 23.558], [7.776, 3.285, 19.836], [4.395, 8.504, 21.984], [6.181, 0.434, 17.842], [7.892, 4.504, 23.556], [2.537, 4.707, 20.366], [2.643, 0.408, 23.988], [0.768, 1.57, 13.614], [6.099, 4.573, 20.149], [9.559, 4.907, 16.808], [2.645, 7.094, 22.464], [9.64, 3.212, 23.931], [9.667, 2.077, 20.272], [0.89, 10.1, 18.144], [4.488, 3.215, 19.864], [0.892, 8.81, 19.835], [9.646, 8.465, 23.941], [7.915, 8.607, 19.805], [5.961, 5.648, 16.609], [0.823, 2.164, 18.322], [7.894, 5.98, 22.172], [9.642, 1.843, 22.459], [1.264, 4.761, 18.164], [9.644, 7.096, 22.466], [2.645, 5.653, 23.985], [9.65, 7.352, 20.227], [1.442, 9.766, 14.524], [9.607, 4.569, 19.79], [2.677, 9.907, 19.963], [2.644, 3.213, 23.923], [0.888, 3.252, 21.973], [9.644, 0.408, 23.992], [2.643, 1.842, 22.454], [7.892, 3.253, 21.97], [2.642, 2.102, 20.151], [9.643, 5.653, 23.985], [0.895, 5.977, 22.171], [7.98, 6.714, 15.433], [0.893, 8.503, 21.984], [0.616, 8.361, 15.638], [0.893, 9.759, 23.566], [6.144, 7.095, 22.464], [6.142, 3.21, 23.924], [9.627, 0.819, 18.534], [7.743, 1.682, 18.572], [7.685, 3.371, 15.26], [4.394, 5.978, 22.167], [2.643, 8.465, 23.938], [7.657, 4.964, 16.225], [0.524, 3.291, 16.455], [2.826, 6.002, 13.489], [2.174, 1.759, 16.164], [2.727, 5.931, 18.962], [10.042, 5.899, 12.099], [3.899, 10.245, 15.223], [8.088, 8.34, 16.425], [9.847, 7.727, 17.139], [8.252, 3.205, 10.811], [4.234, 8.681, 16.068], [0.999, 5.437, 13.346], [6.114, 2.111, 20.417], [9.558, 2.15, 11.682], [4.175, 4.709, 18.437], [7.792, 7.077, 18.313], [4.276, 7.208, 18.387], [2.504, 8.022, 16.353], [2.309, 0.866, 14.481], [1.184, 7.166, 18.618], [7.454, 4.395, 18.103], [9.63, 9.88, 20.039], [4.672, 7.547, 14.589], [6.172, 8.92, 16.635], [4.136, 9.852, 17.88], [3.477, 1.203, 12.991]]}, "structure_after_r2SCAN": {"cell_angstrom": [10.5, 10.5, 29.0], "elements": "Si O O O O O Si Si Si O O Si O O O O Si O Si O O Si Si O O O Si O O Si O O Si Si O Si O Si O O Si Si Si O O O O O Si O O O O O O O O O Si O O O Si O Si O Si O O O Si O Hf Hf Hf O O O O O O O O O O O O Hf Hf Hf O O Hf Hf Hf O Hf Hf O Hf Hf O O O O O Hf O O O Hf Hf O Hf O O O Hf O Hf O O O O O O O O Hf O O O O O O Hf Hf Hf O Hf O O O O Ta Sc O O Ta O O Ta O Sc Ta Ta O O O O O O Ta O O O O O O O", "tags": "11100010111010010101100000010100011110001100100101010010101101101001010122221122211221111112112221212121112211112111221221111222221221212221112211111111111111111111111111", "positions_angstrom": [[9.166, 6.46, 10.902], [9.074, 5.269, 9.662], [3.88, 4.164, 10.465], [1.648, 9.165, 5.386], [3.771, 7.743, 5.008], [7.476, 1.032, 5.649], [3.716, 1.123, 11.325], [8.667, 5.42, 8.062], [4.184, 6.676, 13.078], [1.571, 8.805, 11.046], [7.63, 4.143, 12.398], [5.131, 8.196, 5.795], [9.974, 9.925, 12.234], [7.151, 5.95, 7.942], [3.136, 3.356, 6.951], [0.828, 3.96, 14.586], [9.757, 3.975, 6.04], [6.828, 0.636, 15.874], [4.71, 3.02, 6.923], [5.088, 1.937, 10.975], [1.704, 4.179, 9.21], [0.182, 9.459, 6.002], [2.316, 7.725, 5.704], [6.136, 0.165, 7.671], [9.752, 8.157, 5.665], [8.655, 4.036, 7.228], [6.038, 0.501, 6.112], [3.835, 7.97, 12.177], [9.465, 2.635, 5.235], [2.366, 3.603, 10.589], [4.958, 1.707, 5.985], [1.26, 6.576, 5.285], [10.224, 6.617, 5.85], [3.166, 8.657, 10.883], [5.349, 5.741, 12.447], [5.151, 3.264, 10.01], [9.085, 9.004, 15.161], [5.891, 5.716, 6.953], [1.317, 1.88, 8.253], [0.708, 3.971, 6.757], [7.087, 0.359, 9.0], [6.692, 5.246, 11.717], [0.189, 0.71, 8.412], [9.818, 6.382, 7.421], [8.548, 0.961, 13.8], [0.458, 9.828, 7.578], [9.933, 0.17, 5.286], [7.374, 1.841, 9.531], [9.016, 1.282, 6.002], [1.543, 4.083, 11.838], [6.062, 6.858, 5.779], [10.513, 0.089, 9.869], [9.345, 1.273, 7.623], [4.539, 5.926, 7.845], [3.551, 7.681, 9.655], [2.402, 7.455, 7.314], [9.745, 7.899, 10.446], [9.585, 5.311, 5.112], [10.517, 9.282, 10.856], [6.365, 4.314, 10.325], [4.741, 8.423, 7.366], [3.797, 10.14, 10.688], [9.828, 0.947, 12.799], [5.104, 2.772, 8.468], [8.06, 1.452, 15.244], [5.697, 9.625, 5.289], [1.774, 3.389, 7.822], [2.51, 1.976, 10.643], [5.662, 4.224, 6.354], [7.591, 6.544, 11.317], [3.788, 7.325, 8.121], [7.614, 9.601, 9.679], [4.278, 4.101, 23.278], [7.779, 9.354, 23.297], [6.028, 1.437, 22.182], [7.778, 0.322, 21.904], [2.699, 6.929, 20.106], [9.382, 1.505, 16.258], [6.03, 8.059, 23.666], [4.28, 2.848, 21.694], [7.782, 8.103, 21.711], [0.455, 6.726, 14.381], [8.08, 9.39, 17.766], [6.026, 5.248, 23.711], [6.025, 0.002, 23.718], [4.428, 1.438, 18.066], [6.065, 9.417, 19.412], [2.526, 0.493, 18.143], [4.298, 8.351, 19.544], [5.882, 5.527, 18.385], [5.996, 6.961, 20.023], [4.278, 0.321, 21.896], [9.78, 5.719, 18.189], [0.724, 3.074, 19.631], [4.278, 9.355, 23.294], [0.778, 0.322, 21.897], [0.778, 4.102, 23.284], [7.674, 2.919, 19.571], [4.281, 8.101, 21.71], [6.083, 0.07, 17.635], [7.777, 4.101, 23.282], [2.419, 4.326, 20.1], [2.528, 0.005, 23.714], [0.69, 1.352, 13.642], [5.991, 4.181, 19.883], [9.446, 4.543, 16.537], [2.53, 6.691, 22.191], [9.525, 2.809, 23.657], [9.555, 1.691, 20.018], [0.761, 9.67, 17.781], [4.382, 2.834, 19.598], [0.766, 8.42, 19.555], [9.531, 8.061, 23.667], [7.798, 8.229, 19.546], [5.844, 5.252, 16.354], [0.694, 1.755, 18.095], [7.779, 5.576, 21.898], [9.528, 1.44, 22.186], [1.154, 4.35, 17.897], [9.53, 6.692, 22.192], [2.53, 5.25, 23.712], [9.513, 6.958, 19.968], [1.393, 9.491, 14.356], [9.505, 4.18, 19.539], [2.518, 9.506, 19.688], [2.53, 2.81, 23.649], [0.774, 2.849, 21.7], [9.53, 0.004, 23.718], [2.528, 1.438, 22.18], [7.778, 2.849, 21.697], [2.529, 1.717, 19.89], [9.528, 5.25, 23.712], [0.78, 5.574, 21.898], [7.874, 6.375, 15.176], [0.779, 8.1, 21.71], [0.544, 8.186, 15.59], [0.778, 9.356, 23.293], [6.029, 6.692, 22.19], [6.027, 2.807, 23.651], [9.507, 0.44, 18.273], [7.642, 1.326, 18.328], [7.513, 3.0, 15.044], [4.28, 5.574, 21.893], [2.528, 8.062, 23.664], [7.549, 4.617, 15.952], [0.429, 2.953, 16.237], [2.821, 5.838, 13.305], [2.158, 1.398, 16.086], [2.613, 5.54, 18.688], [10.091, 5.804, 12.04], [3.84, 9.909, 15.087], [7.986, 7.986, 16.187], [9.707, 7.391, 16.959], [8.296, 3.108, 10.804], [4.154, 8.34, 15.959], [1.007, 5.259, 13.286], [5.998, 1.716, 20.14], [9.608, 2.043, 11.649], [4.074, 4.34, 18.186], [7.654, 6.723, 18.051], [4.176, 6.861, 18.086], [2.42, 7.716, 16.209], [2.289, 0.575, 14.373], [1.049, 6.747, 18.38], [7.39, 4.078, 17.861], [9.545, 9.496, 19.782], [4.68, 7.234, 14.512], [6.096, 8.589, 16.484], [4.058, 9.508, 17.712], [3.447, 1.053, 12.922]]}, "run_times": ["melt and quench of 2 cells with the learned potential PET-MAD, 64 runs (170 atoms): 2,195 to 5,505 s each on 4 vCPUs (AMD EPYC, Intel Xeon).", "r²SCAN relaxation, 126 runs (170 atoms): 146 to 971 s each on 16 vCPUs (AMD EPYC, Intel Xeon).", "HSE06 single point, 4 runs (170 atoms): 446 to 531 s each on 16 vCPUs (AMD EPYC)."]}